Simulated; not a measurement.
{"formula": "CrIr2Zn", "space_group": "P4/mmm", "property": "magnetic ground state among collinear orders", "method": {"name": "r²SCAN", "program": "dft", "known_error": "On metals of V to Ni other than oxides and halides in our tests, it told rightly whether a magnet has a net moment or is an antiferromagnet in 82 of 96, made strong magnets' net moments 14% too large on average, and gave moments to 13 of 22 that have no magnetic order. Its competing phases and elements may have used any of our builds. Put on one zero, their energies agreed within 0.13 meV per atom in nine of ten, but about one magnetic run in fifty ended in another state."}, "notes": ["The moments are spins alone, and a site's is that within a sphere whose radius is about 0.4 of its atom's shortest bond.", "The values with spin–orbit coupling rest on a further run, with no atom moved and the spins started along c. All the others leave it out.", "r²SCAN puts the magnetic metals Cr, Fe and Co too low in energy beside many of their compounds, so one that has been made can seem unstable, most of all where that element is among its competing phases.", "Plain r²SCAN's moments in the antiferromagnetic metals that we tested were about right where the measured ones are large, but 1 to 2 μB too high where those are about 2 μB or less. Plain r²SCAN also gives moments, small or large, to many metals that have no magnetic order."], "caution": "Some of these results are doubtful; see the notes after them.", "values": {"magnetic_order": "antiferromagnetic", "kind_of_order_is_decided_in_this_method": true, "net_moment_μB_per_formula_unit": 0.0, "site_moments_μB": {"Cr": [2.37, -2.37]}, "with_spin_orbit": {"sizes_of_spin_moments_μB": {"Cr": 2.35}}, "without_it_on_the_same_k_points": {"sizes_of_spin_moments_μB": {"Cr": 2.36}}, "list_of_orders": [{"order": "the ground state's order (spins opposed in all of the Cr–Cr pairs at 2.81 Å, none at 3.97 Å and all at 6.90 Å)", "energy_meV_per_magnetic_atom": -157}, {"order": "spins opposed in half of the Cr–Cr pairs at 2.81 Å, all at 3.97 Å and all at 6.90 Å", "energy_meV_per_magnetic_atom": -105}, {"order": "spins opposed in all of the Cr–Cr pairs at 2.81 Å, none at 3.97 Å and none at 6.90 Å", "energy_meV_per_magnetic_atom": -100}, {"order": "spins opposed in half of the Cr–Cr pairs at 2.81 Å, all at 3.97 Å and none at 6.90 Å", "energy_meV_per_magnetic_atom": -83}, {"order": "parallel spins", "energy_meV_per_magnetic_atom": 0}]}, "structure": {"cell": {"a": 2.769, "c": 7.091}, "sites": [["Cr", "1a", 0, 0, 0], ["Ir", "2h", 0.5, 0.5, 0.245], ["Zn", "1b", 0, 0, 0.5]], "relaxed_in": "r²SCAN", "starting_structure": "a calculated one from the Alexandria database"}, "ground_state": {"method": "r²SCAN", "program": "dft", "energy_above_hull_meV_per_atom": 20}, "notes_on_the_results": {"notes": ["By their coarse meshes of k-points, the list's energies can be several meV off.", "The crystal lies 20 meV per atom above another structure of this formula, one built by analogy with a form of MnIr₂Zn, in space group Fm-3m.", "Spins are opposed in all of the Cr–Cr pairs at 2.77 Å and in none at 3.92 Å. The spins form alternating (111) layers, 1.9 Å apart.", "This is the lowest state found from eight collinear starts. The list's distances and energies, per Cr, are from rougher runs with fewer k-points, on the structure relaxed from parallel spins. With the two compared states relaxed and with the full k-points, this state lies 181 meV per Cr below parallel spins. The list leaves out further states, from −66 up."]}}